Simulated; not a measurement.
{"step": "AlH(acac)* → AlH* + acac*", "abbreviations": {"acac": "acetylacetonate, C5H7O2"}, "face": "Mo(110)", "about": "Part of a network of reactions for the thermal atomic layer deposition of Mo on itself. The slab was cut from the crystal at rev-vdW-DF2's lattice (a = 3.149 Å), and is 6.7 Å thick, with its lowest 50% of atoms held. In rev-vdW-DF2's tests of this slab with Cl, CO and an adatom, a finer k-mesh than the energies' moved an energy of adsorption by up to 0.03 eV (1.5%), a wider cell (where the site was the same) by 0.02 eV (0.8%), and more held layers by 0.02 eV (0.9%), where the percentages are of those energies' mean size. ", "method": "Plane-wave PAW DFT in our DFT code. rev-vdW-DF2 made the structures and vibrations, from starts that learned potentials proposed, and r²SCAN+rVV10, optB88-vdW and RPBE are single points on those structures. optB88-vdW is close kin to rev-vdW-DF2, so their agreement shows little, and RPBE has no dispersion, so it binds large fragments too weakly. A star marks what is adsorbed. Each fragment is alone in its cell on a clean face, where a film that grows is crowded and rough. Energies are electronic, with no zero-point energy unless they say so. The slab is Mo64, with its lowest 32 atoms held, in a cell of 1.12 nm² by 25 Å, with a dipole correction. Its k-mesh is 2×2 shifted for structures and 3×3 for energies, which are extrapolated from a Gaussian smearing of 0.2 eV. Each energy had a search for lower electronic states. rev-vdW-DF2's also tested for a magnet, and the other methods have spin only where it found one. Wavenumbers are with the slab held still, so by the reduced mass the stretch of a bond to one of its atoms is too low, by up to about half where that atom is much the lighter. Reactants and products are each at their lowest found, and apart, from runs that aren't among those timed here. Atoms count as bonded within 1.22 times the sum of their covalent radii plus 0.1 Å, and hollows of different stacking aren't told apart.", "search": "The learned potential PET-MAD began 32 scans, and refined the lowest. Another learned potential climbed from 32 copies of the lowest tops. DFT tried 2 of the lowest paths, and a lower one may exist. Moves between sites and conformers are taken to be faster than the step. One calculator jumped between all these structures, which is the likely cause of any warning on its trajectory's energy.", "known_errors": ["Against 15 barriers of small molecules on Ru, Rh, Ir and NiAl, derived from measurements (three are those of functionals that match molecular beams, one of them RPBE), the mean absolute error was 0.41 eV (46% of the mean size) in rev-vdW-DF2, 0.50 (55%) in r²SCAN+rVV10, 0.35 (39%) in optB88-vdW and 0.16 (18%) in RPBE. On average rev-vdW-DF2 put the 7 from the gas 0.56 eV (77%) too low, the 5 splittings on the surface 0.29 eV (31%) too low and the 3 recombinations 0.28 eV (22%) too high. In rev-vdW-DF2, 29 differences between them of over 0.2 eV (0.87 on average) were 58% off, and 86% had the right sign. So rev-vdW-DF2 missed our pass mark (0.2 eV and 25%, with differences under 50% off and 85% right in sign). RPBE met it. Trends between faces are barely tested. No measured case had a halogen, a precursor or a large ligand, or was on Mo or a silicide.", "In all 26 whole reactions that were checked against tabulated enthalpies (of metal halides, carbonyls and RuO₄), all four methods put the way from the gaseous precursor to the film too far uphill, by a mean 1.6 to 1.9 eV a molecule (47% to 57% of the mean size). Their spread doesn't show this error, and how it's shared among the steps is unknown.", "A random 162 steps were searched again on PET-MAD alone, about three times as hard and from another seed. In rev-vdW-DF2 its top was over 0.1 eV lower (about 14% of a typical barrier) in 24, and that much higher in 11. Only 10 of the lower ones were converged saddles that lead to the products, and those were at most 0.5 eV lower.", "As a test of the program alone, VASP made r²SCAN+rVV10 single points on the same structures for 1099 steps of smaller fragments without spin. Its barriers differed from our DFT code's by a mean 0.004 eV (0.6% of their mean size), and by at most 0.03."], "outcome": "The top is a saddle that was converged on DFT's forces, with a negative curvature along its mode. DFT relaxations from its two sides gave the structures before and after it. Those could stop at 0.05 eV/Å, so either may be a shelf and no true minimum. It's the highest point of a path of several stages, not all of which DFT followed.", "top_above_the_reactants_eV": {"rev-vdW-DF2": 0.76, "r²SCAN+rVV10": 0.9, "optB88-vdW": 0.69, "RPBE": 0.62, "range": "0.28 eV, 38% of their mean size (0.21 eV without RPBE)"}, "reaction_energy_eV": {"rev-vdW-DF2": 0.28, "r²SCAN+rVV10": 0.38, "optB88-vdW": 0.26, "RPBE": 0.17, "range": "0.21 eV, 77% of their mean size (0.12 eV without RPBE)", "signs": "agree"}, "rates": {"about": "By transition-state theory, at kT/h over the highest in free energy of the top and the two sides, with no tunnelling, diffusion or count of equivalent paths. Where two fragments meet, a constant is per site, and is to be multiplied by both coverages. The adsorbate's atoms vibrate harmonically on a rigid slab, with imaginary modes and those under 50 cm⁻¹ raised to that, which understates the entropy of what is loosely bound.", "°C": [200, 300, 400], "forward": {"rev-vdW-DF2_zero_point_change_to_the_top_eV": 0.0, "rev-vdW-DF2_prefactor_over_the_top_at_300_°C_per_s": "3.4e+13", "log10_rate_constant_per_s": {"rev-vdW-DF2": [5.4, 6.9, 8.0], "r²SCAN+rVV10": [3.9, 5.7, 6.9], "optB88-vdW": [6.2, 7.5, 8.5], "RPBE": [6.9, 8.1, 9.0], "range": [3.0, 2.4, 2.1], "range_without_RPBE": [2.3, 1.8, 1.6]}}, "backward": {"rev-vdW-DF2_zero_point_change_to_the_top_eV": 0.0, "rev-vdW-DF2_prefactor_over_the_top_at_300_°C_per_s": "2.2e+12", "log10_rate_constant_per_s": {"rev-vdW-DF2": [7.3, 8.2, 8.8], "r²SCAN+rVV10": [6.9, 7.8, 8.5], "optB88-vdW": [7.8, 8.6, 9.2], "RPBE": [7.6, 8.4, 9.0], "range": [0.9, 0.8, 0.7], "range_without_RPBE": [0.9, 0.8, 0.7]}}}, "in_rev-vdW-DF2": {"apart": {"AlH(acac)*": "Al to 3 Mo; C to 1 Mo (×2); H to 1 Mo (×2); C to 3 Mo; O to 1 Mo (×2); C to 2 Mo", "AlH*": "Al to 4 Mo; H to 1 Mo", "acac*": "C to 1 Mo (×2); O to 2 Mo (×2); C to 2 Mo"}, "along_the_path": {"before": {"eV_against_the_top_on_the_structures_mesh": -0.3, "parting_Al1–O7_Å": 1.91, "bonded": "Al to 4 Mo; C to 1 Mo (×2); O to 2 Mo (×2); C to 2 Mo"}, "top": {"eV_against_the_top_on_the_structures_mesh": 0.0, "parting_Al1–O7_Å": 2.89, "bonded": "Al to 3 Mo; C to 1 Mo (×2); O to 2 Mo; C to 2 Mo; O to 3 Mo"}, "after": {"eV_against_the_top_on_the_structures_mesh": -0.45, "parting_Al1–O7_Å": 4.57, "bonded": "Al to 4 Mo; C to 1 Mo (×3); O to 2 Mo; O to 3 Mo"}}, "at_the_top": {"bonds_to_the_slab_Å": {"Al1–Mo(s)": [2.59, 2.68, 3.09], "C6–Mo(s)": [2.26], "O7–Mo(s)": [2.13, 2.2], "C8–Mo(s)": [2.48, 2.7], "C10–Mo(s)": [2.19], "O15–Mo(s)": [2.12, 2.14, 2.38]}, "own_bonds_Å": {"C2–C6": 1.51, "C6–O7": 1.42, "C6–C8": 1.45, "C8–C10": 1.45, "C10–C11": 1.5, "C10–O15": 1.41, "Al1–H16": 1.6}, "bader_charge_e": -1.16, "bader_charges_e": {"Al1": 1.15, "C2": 0.03, "C6": 0.29, "O7": -1.1, "C8": -0.17, "C10": 0.28, "C11": 0.04, "O15": -1.1}, "work_function_eV": {"clean": 4.84, "with_it": 4.27}, "d_band_centre_of_the_bonded_atoms_when_clean_eV": -0.21, "largest_move_of_a_slab_atom_Å": 0.17, "wavenumbers_cm-1": "64i 91 114 117 131 144 182 211 230 239 261 272 289 344 363 382 399 415 452 499 538 624 765 809 845 913 982 1002 1009 1059 1132 1197 1228 1348 1350 1397 1401 1413 1429 1432 1827 2872 2905 2926 2979 3021 3023 3054", "structure_Å": "Al1 0.00 0.00 2.17; C2 1.70 -4.54 3.09; H3 2.70 -4.29 2.69; H4 1.58 -3.99 4.04; H5 1.68 -5.62 3.29; C6 0.61 -4.14 2.12; O7 0.69 -2.78 1.75; C8 -0.69 -4.75 2.27; H9 -0.66 -5.69 2.82; C10 -2.03 -4.19 2.19; C11 -3.00 -4.33 3.33; H12 -4.01 -4.02 3.01; H13 -3.05 -5.38 3.65; H14 -2.69 -3.71 4.19; O15 -2.09 -2.96 1.50; H16 -0.03 -0.18 3.76; Mo(s) 1.30 0.28 -0.05; Mo(s) -0.61 -2.24 0.14; Mo(s) -1.53 0.24 -0.01; Mo(s) 0.38 -5.03 0.06; Mo(s) 2.10 -2.35 0.11; Mo(s) -2.35 -4.90 0.15; Mo(s) -3.42 -2.26 0.01"}}, "run_times": ["a search for a fragment's poses with the learned potential PET-MAD (80 atoms): 714 s on 16 vCPUs (Intel Xeon).", "a search for a step's saddles with the learned potential PET-MAD (80 atoms): 1,347 s on 16 vCPUs (AMD EPYC).", "rev-vdW-DF2 search for a saddle and its ends in our DFT code, with the learned potential PET-MAD choosing the steps, 2 runs (80 atoms): 362 to 1,016 s each on 16 vCPUs (AMD EPYC).", "rev-vdW-DF2 relaxation of a slab in our DFT code (64 atoms): 29 s on 16 vCPUs (AMD EPYC).", "rev-vdW-DF2 single point on a slab in our DFT code, with a search for lower electronic states, 3 runs (64 to 80 atoms): 20 to 673 s each on 16 vCPUs (AMD EPYC, Intel Xeon).", "r²SCAN+rVV10 single point on a slab in our DFT code, with a search for lower electronic states, 2 runs (64 to 80 atoms): 166 to 175 s each on 16 vCPUs (AMD EPYC).", "optB88-vdW single point on a slab in our DFT code, with a search for lower electronic states, 2 runs (64 to 80 atoms): 41 to 62 s each on 16 vCPUs (AMD EPYC).", "RPBE single point on a slab in our DFT code, with a search for lower electronic states, 2 runs (64 to 80 atoms): 45 to 136 s each on 16 vCPUs (AMD EPYC, Intel Xeon).", "searches for saddles and their ends with a learned potential, and not DFT (80 atoms): 7 s on one shared H100.", "rev-vdW-DF2 force constants of an adsorbate by finite differences in our DFT code, 3 runs (80 atoms): 464 to 855 s each on 16 vCPUs (AMD EPYC, Intel Xeon)."]}